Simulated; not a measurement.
{"material": "amorphous Zn₄₆Sn₂₆Ga₁₇In₁₁ oxide", "family": "amorphous oxide semiconductors", "design": {"base": "Zn", "second": "In", "second_percent": 11, "third": "Sn", "third_percent": 26, "fourth": "Ga", "fourth_percent": 17}, "nominal_atomic_percent": {"Ga": 7.08, "In": 4.58, "O": 58.33, "Sn": 10.83, "Zn": 19.17}, "method": "One cell of this glass, which learned potentials quenched from the melt and DFT then relaxed. One cell's values scatter about the glass's. Springs kept the hot anions from pairing. So fast a quench leaves more disorder than a real glass has, and the composition may really crystallise or unmix. VASP then calculated the cells in r²SCAN+rVV10 at one k-point, without spin. A cell counts as relaxed if no force is over 0.15 eV/Å. A learned potential proposes how the ions follow a strain or a field, and directions in which it slides are pinned. That can leave one cell's modulus a fifth too high. The moduli are Voigt's averages, an upper bound. Neighbours are counted within 1.32 times the cation's usual distance to its three nearest anions, and their means are over the cations. The mean bond length averages each kind of bond's median. The formation energy is from the elements' crystals and molecules, whose runs had their own cutoff and k-meshes, with no correction. The electrons' responses are plain r²SCAN's. ε∞ is from our DFT code, by perturbation theory on a 3×3×3 mesh, with the cells as VASP had relaxed them. The ions' part of κ is VASP's, with Born charges from a finite field at one k-point. The spectrum is VASP's, of independent electrons on a 3×3×3 mesh, with the empty bands raised by HSE06's shift. Tauc's line is fitted where α is 30,000 to 200,000 per cm, and no gap is given where it ends well below the cells' lowest transitions. The index is at 633 nm, from our DFT code's ε∞, with that spectrum's dispersion.", "check_against_measurements": {"summary": "Against measurements on dense films and bulk glasses of oxides and oxynitrides, this method's mean error, and its root-mean-square error in a change, were: density 1% low and 5% (45 cases); Young's modulus 18% low and 21% (29 cases); index 1% high and 3% (34 cases); dielectric constant κ 3% low and 37% (76 cases); Tauc gap 13% low and 23% (31 cases, and 1 with no value). Over amorphous materials of all sorts, they were 1% high and 2% for 50 bond lengths, and 1% high and 13% for 53 coordination numbers. No formation energy or thermal conductivity was compared. Those cases had ε∞ from VASP's finite field at one k-point, so the index and κ with our DFT code's ε∞ haven't been compared with measurements.", "properties": {"density": {"bar": "met", "least_change_taken_as_resolved": "12%"}, "Young's modulus": {"bar": "missed, with an error in a change of 21% (23% among films), against a bar of 11% and 64% for predicting no change", "least_change_taken_as_resolved": "26%"}, "refractive index": {"bar": "missed, with an error in a change of 4.1% among films, against a bar of 3.5% and 19% for predicting no change", "least_change_taken_as_resolved": "7%"}, "dielectric constant κ": {"bar": "missed, with an error in a change of 37% (45% among films), against a bar of 15% and 90% for predicting no change", "least_change_taken_as_resolved": "57%"}, "mean bond length": {"bar": "missed, with an error in a change of 2.7% among films, against a bar of 2% and 22% for predicting no change", "least_change_taken_as_resolved": "4%"}, "mean coordination number": {"bar": "missed, with an error in a change of 13% (15% among films), against a bar of 10% and 69% for predicting no change", "least_change_taken_as_resolved": "17%"}}}, "atoms_in_the_cell": {"Ga": 8, "In": 4, "O": 59, "Sn": 11, "Zn": 19}, "density_g_per_cm3": 6.05, "youngs_modulus_gpa": 114.686, "mean_coordination": 4.857, "mean_bond_length_angstrom": 2.02, "formation_energy_ev_per_atom": -1.744, "static_dielectric_constant": 13.63, "refractive_index": 2.085, "bulk_modulus_gpa": 108.055, "shear_modulus_gpa": 43.34, "electronic_dielectric_constant": 4.141, "hse06_gap_between_levels_at_gamma_ev": 2.667, "failures": [], "structure_from_the_learned_potential": {"cubic_cell_side_angstrom": 10.759, "positions_angstrom": {"Ga": [[4.797, 5.57, 6.827], [3.564, 10.702, 6.851], [4.625, 4.963, 2.401], [4.83, 9.136, 1.167], [2.316, 7.583, 0.218], [10.203, 8.126, 5.52], [4.235, 2.401, 8.095], [6.413, 10.459, 3.827]], "In": [[6.922, 7.429, 4.264], [1.019, 2.423, 8.711], [9.796, 5.548, 3.944], [8.04, 10.538, 6.78]], "O": [[2.948, 0.966, 8.296], [2.823, 3.532, 8.873], [6.096, 5.938, 2.741], [6.853, 9.389, 5.254], [3.182, 1.587, 0.268], [3.923, 8.986, 7.272], [8.978, 9.278, 2.773], [0.816, 8.378, 6.831], [10.507, 3.663, 9.981], [6.265, 3.439, 4.684], [6.026, 0.876, 1.252], [6.972, 7.788, 8.345], [0.151, 1.337, 7.214], [4.968, 5.688, 8.725], [7.82, 0.876, 3.689], [6.519, 10.652, 8.189], [1.226, 7.069, 1.608], [0.692, 9.973, 2.883], [8.761, 6.99, 5.59], [10.014, 8.769, 0.115], [3.022, 8.373, 4.301], [7.72, 9.862, 10.652], [0.74, 0.811, 10.113], [0.19, 3.999, 7.209], [2.742, 3.066, 5.246], [4.099, 7.509, 0.731], [6.045, 9.016, 2.614], [9.348, 9.777, 8.468], [9.916, 1.276, 1.44], [2.227, 10.744, 5.594], [3.453, 10.107, 1.899], [4.783, 0.677, 3.896], [8.462, 6.769, 2.872], [8.293, 1.833, 6.476], [4.272, 3.129, 2.891], [1.675, 3.62, 1.365], [4.68, 4.769, 0.573], [9.742, 9.956, 5.443], [0.718, 4.432, 4.45], [7.552, 3.451, 1.892], [3.089, 5.331, 3.329], [8.834, 3.95, 4.897], [0.277, 7.272, 4.126], [4.893, 9.902, 10.2], [7.224, 7.181, 0.336], [7.931, 4.61, 10.413], [4.822, 1.245, 6.575], [9.777, 4.791, 1.668], [1.967, 8.905, 9.784], [1.664, 6.172, 9.909], [4.89, 3.731, 6.865], [7.77, 4.659, 7.75], [8.357, 1.592, 10.023], [10.647, 1.773, 4.22], [5.571, 2.441, 9.384], [9.736, 6.796, 8.772], [2.303, 1.434, 2.884], [2.951, 6.005, 6.763], [5.997, 6.452, 5.859]], "Sn": [[8.474, 8.141, 9.572], [2.098, 3.494, 3.352], [9.048, 3.045, 0.562], [4.629, 2.502, 5.042], [6.43, 0.667, 10.039], [7.704, 5.494, 1.512], [2.471, 10.209, 3.697], [10.064, 2.647, 5.901], [9.671, 10.746, 10.326], [9.731, 0.209, 3.446], [4.24, 1.31, 1.939]], "Zn": [[7.681, 8.778, 1.54], [5.481, 8.992, 8.347], [2.965, 5.488, 8.757], [9.558, 4.839, 8.643], [7.613, 6.482, 7.068], [3.336, 3.528, 0.053], [6.474, 4.167, 9.187], [1.742, 4.618, 6.129], [5.378, 6.461, 10.456], [7.247, 3.515, 6.326], [2.822, 10.629, 9.935], [1.198, 1.582, 1.158], [2.096, 6.953, 3.387], [0.643, 5.182, 0.603], [0.61, 7.894, 8.787], [10.561, 8.312, 2.118], [2.703, 7.932, 6.188], [7.719, 2.793, 3.645], [0.569, 10.371, 6.65]]}}, "structure_relaxed_by_dft": {"cubic_cell_side_angstrom": 10.736, "positions_angstrom": {"Ga": [[4.798, 5.568, 6.808], [3.563, 10.672, 6.829], [4.624, 4.945, 2.405], [4.818, 9.095, 1.171], [2.289, 7.568, 0.22], [10.182, 8.121, 5.504], [4.237, 2.391, 8.078], [6.402, 10.444, 3.825]], "In": [[6.91, 7.431, 4.242], [1.025, 2.427, 8.697], [9.766, 5.54, 3.936], [8.021, 10.523, 6.768]], "O": [[2.939, 0.962, 8.274], [2.823, 3.533, 8.851], [6.092, 5.931, 2.746], [6.835, 9.376, 5.263], [3.192, 1.582, 0.259], [3.92, 8.951, 7.254], [8.937, 9.259, 2.819], [0.819, 8.354, 6.815], [10.492, 3.644, 9.971], [6.241, 3.448, 4.66], [6.026, 0.87, 1.262], [6.963, 7.777, 8.319], [0.164, 1.347, 7.199], [4.959, 5.683, 8.706], [7.809, 0.889, 3.699], [6.506, 10.645, 8.173], [1.204, 7.025, 1.604], [0.688, 9.947, 2.87], [8.74, 6.976, 5.561], [9.983, 8.741, 0.147], [3.033, 8.355, 4.273], [7.705, 9.848, 10.633], [0.743, 0.805, 10.091], [0.186, 4.006, 7.206], [2.728, 3.055, 5.242], [4.074, 7.47, 0.741], [6.034, 8.985, 2.621], [9.341, 9.756, 8.453], [9.886, 1.259, 1.443], [2.216, 10.717, 5.578], [3.438, 10.084, 1.884], [4.759, 0.665, 3.889], [8.458, 6.769, 2.838], [8.282, 1.84, 6.479], [4.261, 3.115, 2.883], [1.675, 3.608, 1.358], [4.706, 4.747, 0.57], [9.731, 9.958, 5.436], [0.708, 4.432, 4.453], [7.507, 3.443, 1.872], [3.077, 5.308, 3.328], [8.806, 3.947, 4.885], [0.276, 7.265, 4.101], [4.892, 9.869, 10.18], [7.201, 7.171, 0.325], [7.925, 4.61, 10.381], [4.832, 1.235, 6.553], [9.755, 4.759, 1.681], [1.952, 8.894, 9.762], [1.636, 6.163, 9.865], [4.886, 3.722, 6.849], [7.746, 4.647, 7.734], [8.342, 1.593, 10.0], [10.635, 1.8, 4.196], [5.561, 2.437, 9.383], [9.706, 6.775, 8.746], [2.289, 1.429, 2.871], [2.945, 5.999, 6.743], [5.992, 6.443, 5.826]], "Sn": [[8.458, 8.122, 9.553], [2.067, 3.474, 3.351], [9.026, 3.035, 0.566], [4.616, 2.498, 5.026], [6.423, 0.669, 10.025], [7.683, 5.485, 1.498], [2.467, 10.189, 3.683], [10.049, 2.654, 5.891], [9.658, 10.718, 10.311], [9.719, 0.22, 3.441], [4.237, 1.305, 1.932]], "Zn": [[7.68, 8.768, 1.538], [5.473, 8.974, 8.331], [2.955, 5.487, 8.732], [9.528, 4.82, 8.63], [7.606, 6.468, 7.047], [3.347, 3.524, 0.044], [6.452, 4.168, 9.174], [1.739, 4.619, 6.122], [5.367, 6.459, 10.429], [7.225, 3.507, 6.307], [2.821, 10.601, 9.914], [1.201, 1.572, 1.147], [2.095, 6.931, 3.376], [0.633, 5.166, 0.595], [0.622, 7.849, 8.749], [10.513, 8.266, 2.151], [2.702, 7.912, 6.157], [7.7, 2.8, 3.629], [0.569, 10.347, 6.67]]}}, "run_times": ["r²SCAN response to a field in our DFT code, 4 runs (101 to 103 atoms): 28 to 32 s each on one H100."]}